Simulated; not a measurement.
{"formula": "LaHfAs2", "space_group": "R-3m", "property": "orbital make-up of the electronic states", "method": {"name": "r²SCAN, with Löwdin's projections of the states", "program": "our DFT code", "known_error": "In our tests on 61 crystals, our DFT code and VASP agreed within 0.05 eV on a centre and 1 point on a share nine times in ten, but another choice of orbitals often changes a share by 10 to 60% of itself, and typically moves a centre by 0.1 eV, or by 0.3 for an early metal's d and 0.7 for a metal's p."}, "notes": ["Our DFT code projects the states on free atoms' orbitals, made orthogonal by Löwdin's method, and our own script averages over energy, so counts and shares are approximate.", "A shell's centre is the mean energy of the middle 80% of its filled states, over all its element's atoms, and its marks are the means around their 10% and 90% points. Its count includes its share of the bonds, so a formally empty shell has one too.", "Energies are from the Fermi level, and states are counted down to −12 eV, or −17 for La 5d, Hf 5d, As 4s and As 4p. A shell may have gaps between its marks, so its centre is a mean and needn't be a level. Weight in a distant band can pull a mark far out, and the centre too.", "Densities of states are of both spins, and are converged to about 5%, except beside narrow peaks and in dips. Those at the Fermi level are averaged over about 0.1 eV, so beside a steep edge they take in its tail.", "The rest of the states lies in shells that aren't named, such as most elements' outer s, or in no orbital, as between the atoms. Most metals' empty p shells aren't projected on, so their neighbours' counts and shares take in part of that weight.", "The d shell of La is wide enough to take in part of the neighbours' states, so its weight in the filled states and at the Fermi level can be too high.", "The f shell of La is empty in the free atom, so its count is mixed in from other states, and its weight in the filled states and at the Fermi level depends much on the projection.", "These states are calculated without spin–orbit coupling, which would split Hf 5d."], "values": {"filled_shells": {"La 5d": {"electrons_per_atom": 2.1, "centre_eV": null, "lower_mark_eV": null, "upper_mark_eV": -0.7}, "La 4f": {"electrons_per_atom": 0.2, "centre_eV": -2.03, "lower_mark_eV": -5.3, "upper_mark_eV": -0.2}, "Hf 5d": {"electrons_per_atom": 2.8, "centre_eV": null, "lower_mark_eV": null, "upper_mark_eV": -0.8}, "As 4s": {"electrons_per_atom": 1.5, "centre_eV": -11.23, "lower_mark_eV": -11.9, "upper_mark_eV": -10.0}, "As 4p": {"electrons_per_atom": 3.8, "centre_eV": -3.3, "lower_mark_eV": -4.9, "upper_mark_eV": -1.9}}, "states_at_the_fermi_level_per_eV_per_atom": 0.4, "mean_states_per_eV_per_atom_in_ranges_from_the_fermi_level": {"−1.5 to 0 eV": 0.19, "−0.3 to 0 eV": 0.35, "0 to 0.3 eV": 0.41, "0 to 1.5 eV": 0.57}, "shares_at_the_fermi_level_percent": {"Hf 5d": 47, "La 5d": 27, "As 4p": 13, "La 4f": 8, "As 4s": 1, "the rest": 5}, "states_at_the_fermi_level_per_eV_per_atom_of_its_element": {"La 5d": 0.43, "La 4f": 0.13, "Hf 5d": 0.74, "As 4s": 0.005, "As 4p": 0.1}}, "structure": {"cell": {"a": 4.041, "c": 20.308}, "sites": [["La", "3a", 0, 0, 0], ["Hf", "3b", 0, 0, 0.5], ["As", "6c", 0, 0, 0.2388]], "relaxed_in": "r²SCAN", "starting_structure": "a calculated one from the Alexandria database"}, "ground_state": {"method": "r²SCAN", "program": "our DFT code", "energy_above_hull_meV_per_atom": 20, "magnetic_order": "none"}, "notes_on_the_results": {"notes": ["Part of La 5d lies far down, among the s bands, which pull its lower mark down to −9.3 eV, and can pull its centre too, which comes out at −3.28 eV, so neither is given as a value.", "Part of Hf 5d lies far down, among the s bands, which pull its lower mark down to −8.7 eV, and can pull its centre too, which comes out at −3.32 eV, so neither is given as a value.", "Within 1.5 eV of the Fermi level the density of states, per eV and atom and averaged over about 0.1 eV, is highest (1.09) at the upper end of that range. Within 1.5 eV of the Fermi level it is lowest (0.12) at −1.20 eV."]}, "run_times": {"this_property": ["Our DFT code, r²SCAN single point with density of states (4 atoms, 10×10×10 k-mesh, 19×19×19 k-mesh for the density of states): 11 s on 16 vCPUs (AMD EPYC)."]}}